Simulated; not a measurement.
{"formula": "CuInS2", "space_group": "I-42d", "property": "the electronic and static permittivities, Born charges and optical vibrations at Γ", "method": {"name": "the dielectric response, starting from the crystal as relaxed in HSE06+D3", "program": "our DFT code", "run_in": "HSE06+D3", "as_run": ["Our DFT code calculated the response to a field and the vibrations at Γ by perturbation theory in HSE06+D3, for the relaxed crystal. The force constants come from a coarser k-mesh than usual, and are corrected by the change that r²SCAN shows between the two."], "by_quantity": ["birefringence: HSE06+D3, of the electrons alone, at long wavelengths; in size", "refractive index: HSE06+D3, of the electrons alone, at long wavelengths"], "in_general": "Perturbation theory gives the electronic permittivity and, except in most magnets, the Born charges. Where it can't take the ground state's functional, another stands in. Harmonic vibrations give the ions' part. Against measurements, r²SCAN's electronic permittivity was typically 5% off (HSE06's 2%), at worst 31% high or 66% low, and the top frequency 3%. Across 120 crystals, r²SCAN's static permittivity was typically 4% off below 20, and 21% above. Our DFT code gives the electrons' response and force constants. A repeat uses VASP. Our own scripts take slopes where runs give only forces or Berry phases, impose symmetry and sum rules, find the modes, and apply Gonze and Lee's formulas."}, "notes": ["Our DFT code calculated the response to a field and the vibrations at Γ by perturbation theory in HSE06+D3, for the relaxed crystal. The force constants come from a coarser k-mesh than usual, and are corrected by the change that r²SCAN shows between the two."], "values": {"electronic_permittivity": 6.59, "static_permittivity": 9.1, "refractive_index": 2.568, "birefringence": 0.013, "lowest_optical_vibration_at_Γ_in_cm⁻¹": 70, "highest_vibration_at_Γ_without_the_longitudinal_shift_in_cm⁻¹": 343, "highest_vibration_at_Γ_with_the_longitudinal_shift_in_cm⁻¹": 366}, "structure": {"cell": {"a": 5.467, "c": 11.046}, "sites": [["Cu", "4a", 0, 0, 0], ["In", "4b", 0, 0, 0.5], ["S", "8d", 0.2262, 0.25, 0.125]], "relaxed_in": "HSE06+D3", "starting_structure": "a measured one from the Crystallography Open Database"}, "notes_on_the_results": {"notes": ["Electronic permittivity ε∞, with the ions held: 6.61 in the plane of a and b and 6.55 along c, with a mean of 6.59. Well below the gap and above the vibrations, the mean gives a refractive index of 2.568, and the birefringence is 0.013, with the lower index for a field along c.", "Born charges in e, as means over directions: Cu +0.78, In +2.89, S −1.83 (principal values −2.53, −1.68 and −1.29).", "Static permittivity, with the ions free and the cell held: 8.83 in the plane of a and b and 9.65 along c, with a mean of 9.10. Of the 2.51 that the ions add to the mean, 0.82 comes from the vibration at 259 cm⁻¹ (kinetic energy 77% S and 16% Cu), 0.60 from that at 252 cm⁻¹ (73% S and 21% Cu) and 0.49 from that at 311 cm⁻¹ (80% S and 17% In). The lowest vibration that adds 0.1 or more is at 81 cm⁻¹ (52% Cu, 36% In and 13% S), and adds 0.20. The polar vibrations' mean frequency, weighted by what each adds and taken over inverse squares, is 199 cm⁻¹.", "Optical vibrations at Γ, without the longitudinal shift, in cm⁻¹: 70* (×2), 81*, 90* (×2), 94, 148* (×2), 168, 252*, 259* (×2), 288, 308, 311* (×2), 338* (×2), 342*, 343, 343. Those marked * are infrared-active. The lowest one's kinetic energy is 58% Cu, 27% In and 15% S, and the highest one's 100% S. With the field that a long polar wave brings, the highest frequency in any direction is 366 cm⁻¹, and that vibration's kinetic energy is 84% S and 16% In."]}, "run_times": {"this_calculation": ["Our DFT code, HSE06+D3 DFPT Γ-point phonons with their ground state (8 atoms, 32 k-points): 4.6 min on 16 vCPUs (AMD EPYC).", "Our DFT code, r²SCAN DFPT Γ-point phonons with their ground state (8 atoms, 32 k-points): 2.0 min on 4 vCPUs (AMD EPYC).", "Our DFT code, r²SCAN DFPT Γ-point phonons with their ground state (8 atoms, 245 k-points): 4.2 min on 16 vCPUs (Intel Xeon).", "Our DFT code, HSE06 single point (8 atoms, 75 k-points): 50 s on 16 vCPUs (AMD EPYC).", "Our DFT code, HSE06 DFPT permittivity and Born charges with their ground state (8 atoms, 75 k-points, 672-point k-mesh for the field's response in a reduced basis, 3×3×3 k-mesh for the exact exchange in that response): 13 min on 32 vCPUs (AMD EPYC).", "Together these used 9.5 vCPU-hours."]}}